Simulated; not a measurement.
{"formula": "Mg3IrIn3", "space_group": "P6_3/mmc", "property": "Bader charges", "method": {"name": "r²SCAN, with Bader's analysis of the density", "program": "our DFT code", "known_error": "In our tests on over 100 crystals, our DFT code's and VASP's mean charges of an element differed by 0.01 e in the median, and by about 0.3 e at most, in perchlorates, where our DFT code's match a calculation with all the electrons."}, "notes": ["A Bader charge is not an oxidation state: in a salt it's usually smaller, and in an alloy it also counts how the atoms share the space.", "Our own script averages the atoms' charges, and gives any maximum of the density on a bond between two like atoms of a non-metal or metalloid to those atoms.", "Electrons between the atoms, as in an electride, count as an atom's unless the density has a maximum there.", "The values leave out spin–orbit coupling."], "values": {"mean_charges_e": {"Mg": 1.51, "Ir": -3.57, "In": -0.32}, "mean_basin_volumes_Å3": {"Mg": 6.6, "Ir": 40.5, "In": 28.2}}, "structure": {"cell": {"a": 8.668, "c": 4.454}, "sites": [["Mg", "6h", 0.5571, 0.1142, 0.25], ["Ir", "2c", "1/3", "2/3", 0.25], ["In", "6h", 0.1489, 0.2978, 0.25]], "relaxed_in": "r²SCAN", "starting_structure": "a calculated one from the Alexandria database"}, "ground_state": {"method": "r²SCAN", "program": "our DFT code", "energy_above_hull_meV_per_atom": 20, "magnetic_order": "none"}, "run_times": {"this_property": ["Our DFT code, r²SCAN single point with Bader charges (14 atoms, 396 k-points): 45 s on 4 vCPUs (AMD EPYC)."]}}